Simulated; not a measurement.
{"material": "amorphous Fe₆₁Co₁₉Zr₁₄B₆", "nominal_atomic_percent": {"B": 6.0, "Co": 19.0, "Fe": 61.0, "Zr": 14.0}, "how_its_cells_were_made": "The learned potential PET-OMat-S 1.0 cooled 4 melts of about 100 atoms (starting temperature 3100 to 3500 K) at 85 to 97 K/ps, with its pressure corrected to DFT's, to 45% of their starting temperature, and then to 300 K in a few ps. VASP, in r²SCAN at one k-point, with collinear spin from a ferromagnetic start, then relaxed each glass's atoms and volume at 0 K. So fast a quench leaves more disorder than a real glass has, and the composition may really crystallise or unmix.", "cell": "Number 1 of 4. One cell's values scatter about the glass's.", "atoms_in_the_cell": {"B": 6, "Co": 18, "Fe": 60, "Zr": 14}, "structure": {"method": "A learned potential's quench, relaxed in r²SCAN by VASP.", "cubic_cell_side_angstrom": 10.825, "positions_angstrom": {"B": [[0.96, 2.98, 4.69], [5.33, 3.87, 0.26], [8.51, 2.19, 4.07], [10.4, 6.57, 6.88], [8.61, 3.12, 7.57], [4.26, 0.42, 0.51]], "Co": [[3.53, 1.09, 9.29], [1.26, 7.95, 7.78], [4.99, 1.26, 7.14], [7.43, 3.25, 0.02], [2.79, 0.06, 4.22], [6.11, 2.77, 3.34], [7.06, 8.69, 4.66], [9.68, 2.91, 5.73], [3.59, 3.36, 10.3], [10.41, 4.86, 2.17], [4.13, 5.65, 0.5], [1.38, 8.46, 1.26], [1.46, 3.54, 1.19], [7.11, 10.75, 6.17], [2.06, 6.07, 1.66], [4.19, 5.36, 9.0], [9.37, 9.21, 4.11], [6.08, 7.25, 1.37]], "Fe": [[8.18, 2.72, 2.05], [5.66, 1.92, 0.92], [1.32, 2.98, 6.66], [8.33, 5.25, 1.08], [2.83, 5.94, 4.88], [9.94, 9.04, 1.61], [6.71, 6.07, 5.89], [0.08, 5.0, 5.25], [8.44, 5.02, 9.26], [10.31, 4.35, 10.59], [10.78, 8.77, 9.97], [8.86, 7.06, 2.62], [3.8, 3.63, 2.03], [8.98, 7.11, 5.27], [2.47, 0.85, 7.01], [7.53, 8.97, 2.26], [3.92, 7.19, 7.48], [4.97, 8.97, 3.28], [9.19, 2.48, 9.48], [1.34, 10.27, 8.62], [0.78, 9.72, 3.42], [2.57, 8.01, 3.43], [8.7, 5.07, 6.74], [6.6, 6.73, 3.52], [3.54, 3.05, 7.86], [1.6, 1.63, 2.88], [10.42, 1.39, 7.39], [5.61, 9.89, 1.11], [2.66, 1.58, 0.75], [10.73, 6.69, 0.61], [6.14, 4.67, 1.98], [6.36, 5.55, 10.48], [8.14, 9.68, 8.72], [4.35, 1.08, 2.73], [4.78, 7.27, 5.1], [10.34, 2.86, 3.34], [0.77, 7.38, 5.4], [9.08, 0.57, 5.23], [0.69, 10.78, 0.78], [9.81, 0.54, 2.82], [3.66, 9.61, 8.2], [5.23, 4.73, 4.34], [3.04, 9.81, 10.47], [0.32, 7.0, 3.14], [10.05, 0.19, 9.55], [10.47, 4.11, 8.01], [4.63, 4.93, 6.64], [8.09, 1.09, 7.89], [4.23, 6.27, 2.83], [2.29, 7.41, 9.92], [4.95, 10.76, 5.21], [3.72, 7.98, 1.23], [8.5, 7.22, 7.82], [2.9, 10.19, 2.0], [10.41, 2.13, 0.94], [1.68, 4.41, 3.4], [10.57, 6.46, 8.99], [6.41, 6.11, 8.19], [1.84, 5.04, 10.22], [0.73, 0.93, 5.13]], "Zr": [[8.2, 0.35, 0.49], [1.92, 5.45, 7.44], [10.0, 9.32, 6.89], [8.33, 4.69, 3.98], [2.76, 9.05, 5.89], [5.09, 7.94, 9.85], [3.51, 2.63, 5.0], [6.8, 2.69, 5.81], [1.19, 2.31, 9.4], [5.86, 0.16, 9.31], [6.19, 8.68, 7.09], [8.21, 7.77, 10.56], [6.16, 3.37, 8.7], [6.94, 0.38, 3.37]]}}, "density": {"method": "The volume that VASP's r²SCAN gave after the learned potential's quench.", "known_error": "Against 31 measured amorphous metals it was 3% high on average, and its root-mean-square error in a change was 9%.", "g_per_cm3": 7.53}}